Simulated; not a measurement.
{"formula": "NaNp2F8", "space_group": "P-1", "property": "band gap", "method": {"name": "HSE06, without phonons or spin–orbit coupling", "program": "The DFT code, with its own PAW data", "known_error": "We have no test on such magnets, and in our tests on four magnetic dioxides of actinides HSE06 missed the measured gap by 0.3 eV on average."}, "notes": ["HSE06 with spin–orbit coupling isn't set up here for magnets.", "Spin–orbit coupling, which is left out, splits a partly filled f shell, and may change this gap markedly.", "The remaining notes are on the crystal's structure and ground state.", "A partly filled 5f shell has several states in r²SCAN, and a calculation can end in one that is up to 0.1 eV per atom above the lowest, with another gap and another ranking of the magnetic orders. An order of the 5f electrons can distort a crystal far more here than it really does: in our tests it strained a cubic one by 3.5%.", "The ground state's moments on neptunium are the spins alone, without the orbital moments that spin–orbit coupling brings. The real moments on neptunium, and their order, may be quite different, or they may vanish.", "r²SCAN can give a metal moments that are too large, or that the real one lacks, and can choose the wrong order."], "caution": "The crystal's structure or ground state is in some doubt; see the notes after the results.", "structure": {"cell": {"a": 4.104, "b": 6.486, "c": 6.675, "alpha": 67.52, "beta": 72.37, "gamma": 76.85}, "sites": [["Na", "1a", 0, 0, 0], ["Np", "2i", 0.4099, 0.3226, 0.3216], ["F", "2i", 0.0066, 0.201, 0.225], ["F", "2i", 0.1929, 0.5108, 0.6018], ["F", "2i", 0.385, 0.6751, 0.0612], ["F", "2i", 0.4433, 0.0673, 0.6655]], "relaxed_in": "r²SCAN", "starting_structure": "a calculated one from the Alexandria database"}, "values": {"band_gap_eV": 0.15, "gap_type": null, "least_direct_gap_eV": null, "band_gap_with_spin_orbit_eV": null}, "ground_state": {"method": "r²SCAN", "program": "dft", "energy_above_hull_meV_per_atom": 23, "band_gap_eV": 0.0, "band_gap_with_spin_orbit_eV": 0.0, "magnetic_order": "ferromagnetic", "kind_of_order_is_decided_in_this_method": false}, "notes_on_the_results": {"notes": ["By itself the majority spin has a gap of 0.15 eV, and the minority spin one of 8.60.", "The band edges were sought over the whole zone, but the least direct gap wasn't.", "HSE06's state is the lowest that the DFT code found in a search among other orbitals, spin states and valences, in the ground state's cell and magnetic order.", "It lies 0.6 meV per atom below the state that HSE06 reaches without a search, which has no gap.", "So the result hangs on a very small difference in energy.", "The DFT code warns that a still lower state of the electrons may exist.", "The search can miss a lower state, and doesn't try orders of the charges or orbitals that need a larger cell.", "The gap is from a k-mesh of 112 points, and changes by under 1% on one of 360.", "The remaining notes are on the crystal's structure and ground state.", "The crystal's relaxation began in space group C2/m with 11 atoms in the primitive cell, and didn't keep that symmetry.", "The magnetic order is undecided, since the lowest states are too close to rank with confidence.", "The ground state's Fermi level lies about 0.1 eV above a gap of about 0.4 eV, with 1 electron between them for every 11 atoms, and about 0.1 eV below a gap of about 1.1 eV, with 1 hole between them for every 11 atoms. r²SCAN puts the filled 5f levels of neptunium too high and the empty ones too low, which can close a gap, and then makes its magnetic order unreliable. Such salts are usually insulators, so the real crystal may well have a gap."]}, "run_times": {"this_property": ["HSE06 single point (11 atoms, 112 k-points, spin-polarised): 2.1 min on 16 vCPUs (Intel Xeon).", "HSE06 search for a lower state of the electrons (11 atoms, 112 k-points, spin-polarised): 28 min on 16 vCPUs (Intel Xeon).", "HSE06 single point with a search for the band edges (11 atoms, 112 k-points, spin-polarised): 87 s on 16 vCPUs (Intel Xeon).", "HSE06 single point with a search for the band edges, on a denser k-mesh (11 atoms, 360 k-points, spin-polarised): 4.2 min on 16 vCPUs (Intel Xeon).", "Together these used 9.5 vCPU-hours."]}}